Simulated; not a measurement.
{"series": "on several surfaces: first Ti(OiPr)₄ binds at X–H and loses OiPr as iPrOH; and in this step the grafted group loses OiPr as iPrOH to another X–H", "what_changes": "the surface", "about": "These values are gathered from the members' own records, and the series may have further members that aren't given here. A pair of members is compared in the methods that have both. The methods disagree on it if two put it in opposite orders, each by more than any stated margin, and it's otherwise too close to tell if one is within that margin. Signs are counted likewise. A percentage is null where the mean size is within the margin. Agreement between methods doesn't show that they're right.", "quantities": [{"quantity": "the barrier from the lowest earlier minimum on the surface to the saddle, in eV", "methods_and_checks": ["Plane-wave PAW DFT on slabs in the DFT code, with no zero-point terms. A learned potential proposed the structures, r²SCAN+rVV10 converged them, and any other method is a single point on those. This sort of step missed our check against measurements. Against 4 measured apparent activation energies, of silanes with silica's OH and of water with Al–CH₃, with zero-point terms added, r²SCAN+rVV10 was off by 0.27 eV on average (31% of their mean size), and too low in 2. On the same structures the error was 0.26 eV (30%) in HSE06-D3(BJ), 0.28 eV (33%) in rev-vdW-DF2, 0.48 eV (56%) in RPBE. Of 5 differences over 0.3 eV between those cases, r²SCAN+rVV10 had the right sign in 3, and was off by 0.45 eV (55%) on average. One reference was measured in supercritical CO₂, and one is our slope through two measured rates. No barrier of a metal precursor, or on a nitride, was checked. As a rough test of energies, one molecule's ligand exchanges in r²SCAN+rVV10 released this share of a whole cycle's measured heat, which includes the film's condensation: 72% for Al₂O₃. RPBE has no dispersion term, so can put a state that dispersion binds, as it does a large adsorbed molecule, far too high. The methods' agreement is therefore also counted without it."], "members": [{"member": "amorphous InGaZnO₄ with 6.9 OH per nm²", "note": "Its own record lists a doubt. Its path starts with a bond already parted, so its barrier may be only a later part's. It lies at whichever site of one amorphous patch its own search chose, so a difference from another member can be that of their sites.", "r²SCAN+rVV10": 0.66, "HSE06-D3(BJ)": 0.64, "rev-vdW-DF2": 0.61, "RPBE": 0.67, "ωB97M-V": 0.65}, {"member": "amorphous Ta₂O₅ with 4.7 OH per nm²", "note": "Its own record lists a doubt. Its largest rise ends at a product far above its lowest. It lies at whichever site of one amorphous patch its own search chose, so a difference from another member can be that of their sites.", "r²SCAN+rVV10": 0.19, "HSE06-D3(BJ)": 0.23, "rev-vdW-DF2": 0.16, "RPBE": 0.28, "ωB97M-V": 0.27}, {"member": "hydroxylated anatase TiO₂(001), with 4.7 terminal OH per nm²", "note": "Its own record lists a doubt. Its largest rise ends at a product far above its lowest.", "r²SCAN+rVV10": 0.13, "HSE06-D3(BJ)": 0.16, "rev-vdW-DF2": 0.12, "RPBE": 0.01, "ωB97M-V": 0.2}, {"member": "hydroxylated monoclinic HfO₂(-111), with 2.3 terminal OH and 2.3 bridging OH per nm²", "note": "Its own record lists a doubt.", "r²SCAN+rVV10": 1.41, "HSE06-D3(BJ)": 1.43, "rev-vdW-DF2": 1.43, "RPBE": 1.81, "ωB97M-V": 1.55}], "agreement": {"margin": 0.03, "all methods but RPBE": {"on_each_member's_sign": {"agree": 4, "disagree": 0}, "on_each_pair's_order": {"agree": 6, "disagree": 0}}, "all methods": {"on_each_member's_sign": {"agree": 3, "disagree": 0, "too_close_to_tell": 1}, "on_each_pair's_order": {"agree": 6, "disagree": 0}}, "HSE06-D3(BJ) against r²SCAN+rVV10": {"on_each_member's_sign": {"agree": 4, "disagree": 0}, "on_each_pair's_order": {"agree": 6, "disagree": 0}, "mean_difference": 0.0175, "mean_absolute_difference_as_percent_of_the_mean_size": 4.6, "mean_absolute_difference_in_changes_between_members_as_percent_of_their_mean_size": 4.4}, "rev-vdW-DF2 against r²SCAN+rVV10": {"on_each_member's_sign": {"agree": 4, "disagree": 0}, "on_each_pair's_order": {"agree": 6, "disagree": 0}, "mean_difference": -0.0175, "mean_absolute_difference_as_percent_of_the_mean_size": 4.6, "mean_absolute_difference_in_changes_between_members_as_percent_of_their_mean_size": 5.3}, "ωB97M-V against r²SCAN+rVV10": {"on_each_member's_sign": {"agree": 4, "disagree": 0}, "on_each_pair's_order": {"agree": 6, "disagree": 0}, "mean_difference": 0.07, "mean_absolute_difference_as_percent_of_the_mean_size": 12.6, "mean_absolute_difference_in_changes_between_members_as_percent_of_their_mean_size": 10.7}, "RPBE against r²SCAN+rVV10": {"on_each_member's_sign": {"agree": 3, "disagree": 0, "too_close_to_tell": 1}, "on_each_pair's_order": {"agree": 6, "disagree": 0}, "mean_difference": 0.095, "mean_absolute_difference_as_percent_of_the_mean_size": 25.9, "mean_absolute_difference_in_changes_between_members_as_percent_of_their_mean_size": 38.1}}}, {"quantity": "the largest rise on the whole way from the reactants to the products, any desorption included, in eV", "methods_and_checks": ["Plane-wave PAW DFT on slabs in the DFT code, with no zero-point terms. A learned potential proposed the structures, r²SCAN+rVV10 converged them, and any other method is a single point on those. This sort of step missed our check against measurements. Against 4 measured apparent activation energies, of silanes with silica's OH and of water with Al–CH₃, with zero-point terms added, r²SCAN+rVV10 was off by 0.27 eV on average (31% of their mean size), and too low in 2. On the same structures the error was 0.26 eV (30%) in HSE06-D3(BJ), 0.28 eV (33%) in rev-vdW-DF2, 0.48 eV (56%) in RPBE. Of 5 differences over 0.3 eV between those cases, r²SCAN+rVV10 had the right sign in 3, and was off by 0.45 eV (55%) on average. One reference was measured in supercritical CO₂, and one is our slope through two measured rates. No barrier of a metal precursor, or on a nitride, was checked. As a rough test of energies, one molecule's ligand exchanges in r²SCAN+rVV10 released this share of a whole cycle's measured heat, which includes the film's condensation: 72% for Al₂O₃. RPBE has no dispersion term, so can put a state that dispersion binds, as it does a large adsorbed molecule, far too high. The methods' agreement is therefore also counted without it."], "members": [{"member": "amorphous InGaZnO₄ with 6.9 OH per nm²", "note": "Its own record lists a doubt. Its path starts with a bond already parted, so its barrier may be only a later part's. It lies at whichever site of one amorphous patch its own search chose, so a difference from another member can be that of their sites.", "r²SCAN+rVV10": 1.09, "HSE06-D3(BJ)": 0.9, "rev-vdW-DF2": 0.87, "RPBE": 0.67, "ωB97M-V": 1.05}, {"member": "amorphous Ta₂O₅ with 4.7 OH per nm²", "note": "Its own record lists a doubt. Its largest rise ends at a product far above its lowest. It lies at whichever site of one amorphous patch its own search chose, so a difference from another member can be that of their sites.", "r²SCAN+rVV10": 1.9, "HSE06-D3(BJ)": 1.79, "rev-vdW-DF2": 1.7, "RPBE": 0.62, "ωB97M-V": 1.9}, {"member": "hydroxylated anatase TiO₂(001), with 4.7 terminal OH per nm²", "note": "Its own record lists a doubt. Its largest rise ends at a product far above its lowest.", "r²SCAN+rVV10": 1.53, "HSE06-D3(BJ)": 1.45, "rev-vdW-DF2": 1.32, "RPBE": 0.2, "ωB97M-V": 1.49}, {"member": "hydroxylated monoclinic HfO₂(-111), with 2.3 terminal OH and 2.3 bridging OH per nm²", "note": "Its own record lists a doubt.", "r²SCAN+rVV10": 2.89, "HSE06-D3(BJ)": 2.87, "rev-vdW-DF2": 2.69, "RPBE": 1.81, "ωB97M-V": 3.03}], "agreement": {"margin": 0.03, "all methods but RPBE": {"on_each_member's_sign": {"agree": 4, "disagree": 0}, "on_each_pair's_order": {"agree": 6, "disagree": 0}}, "all methods": {"on_each_member's_sign": {"agree": 4, "disagree": 0}, "on_each_pair's_order": {"agree": 4, "disagree": 2}}, "HSE06-D3(BJ) against r²SCAN+rVV10": {"on_each_member's_sign": {"agree": 4, "disagree": 0}, "on_each_pair's_order": {"agree": 6, "disagree": 0}, "mean_difference": -0.1, "mean_absolute_difference_as_percent_of_the_mean_size": 5.4, "mean_absolute_difference_in_changes_between_members_as_percent_of_their_mean_size": 9.4}, "rev-vdW-DF2 against r²SCAN+rVV10": {"on_each_member's_sign": {"agree": 4, "disagree": 0}, "on_each_pair's_order": {"agree": 6, "disagree": 0}, "mean_difference": -0.208, "mean_absolute_difference_as_percent_of_the_mean_size": 11.2, "mean_absolute_difference_in_changes_between_members_as_percent_of_their_mean_size": 1.2}, "ωB97M-V against r²SCAN+rVV10": {"on_each_member's_sign": {"agree": 4, "disagree": 0}, "on_each_pair's_order": {"agree": 6, "disagree": 0}, "mean_difference": 0.015, "mean_absolute_difference_as_percent_of_the_mean_size": 3.0, "mean_absolute_difference_in_changes_between_members_as_percent_of_their_mean_size": 10.1}, "RPBE against r²SCAN+rVV10": {"on_each_member's_sign": {"agree": 4, "disagree": 0}, "on_each_pair's_order": {"agree": 4, "disagree": 2}, "mean_difference": -1.03, "mean_absolute_difference_as_percent_of_the_mean_size": 55.5, "mean_absolute_difference_in_changes_between_members_as_percent_of_their_mean_size": 50.8}}}, {"quantity": "the reaction energy, in eV", "methods_and_checks": ["Plane-wave PAW DFT on slabs in the DFT code, with no zero-point terms. A learned potential proposed the structures, r²SCAN+rVV10 converged them, and any other method is a single point on those. This sort of step missed our check against measurements. Against 4 measured apparent activation energies, of silanes with silica's OH and of water with Al–CH₃, with zero-point terms added, r²SCAN+rVV10 was off by 0.27 eV on average (31% of their mean size), and too low in 2. On the same structures the error was 0.26 eV (30%) in HSE06-D3(BJ), 0.28 eV (33%) in rev-vdW-DF2, 0.48 eV (56%) in RPBE. Of 5 differences over 0.3 eV between those cases, r²SCAN+rVV10 had the right sign in 3, and was off by 0.45 eV (55%) on average. One reference was measured in supercritical CO₂, and one is our slope through two measured rates. No barrier of a metal precursor, or on a nitride, was checked. As a rough test of energies, one molecule's ligand exchanges in r²SCAN+rVV10 released this share of a whole cycle's measured heat, which includes the film's condensation: 72% for Al₂O₃. RPBE has no dispersion term, so can put a state that dispersion binds, as it does a large adsorbed molecule, far too high. The methods' agreement is therefore also counted without it."], "members": [{"member": "amorphous InGaZnO₄ with 6.9 OH per nm²", "note": "Its own record lists a doubt. Its path starts with a bond already parted, so its barrier may be only a later part's. It lies at whichever site of one amorphous patch its own search chose, so a difference from another member can be that of their sites.", "r²SCAN+rVV10": 1.09, "HSE06-D3(BJ)": 0.9, "rev-vdW-DF2": 0.87, "RPBE": -0.35, "ωB97M-V": 1.05}, {"member": "amorphous Ta₂O₅ with 4.7 OH per nm²", "note": "Its own record lists a doubt. Its largest rise ends at a product far above its lowest. It lies at whichever site of one amorphous patch its own search chose, so a difference from another member can be that of their sites.", "r²SCAN+rVV10": 1.01, "HSE06-D3(BJ)": 0.83, "rev-vdW-DF2": 0.85, "RPBE": -0.44, "ωB97M-V": 0.96}, {"member": "hydroxylated anatase TiO₂(001), with 4.7 terminal OH per nm²", "note": "Its own record lists a doubt. Its largest rise ends at a product far above its lowest.", "r²SCAN+rVV10": 0.65, "HSE06-D3(BJ)": 0.56, "rev-vdW-DF2": 0.54, "RPBE": -0.58, "ωB97M-V": 0.59}, {"member": "hydroxylated monoclinic HfO₂(-111), with 2.3 terminal OH and 2.3 bridging OH per nm²", "note": "Its own record lists a doubt.", "r²SCAN+rVV10": 2.55, "HSE06-D3(BJ)": 2.55, "rev-vdW-DF2": 2.25, "RPBE": 1.19, "ωB97M-V": 2.59}], "agreement": {"margin": 0.03, "all methods but RPBE": {"on_each_member's_sign": {"agree": 4, "disagree": 0}, "on_each_pair's_order": {"agree": 5, "disagree": 0, "too_close_to_tell": 1}}, "all methods": {"on_each_member's_sign": {"agree": 1, "disagree": 3}, "on_each_pair's_order": {"agree": 5, "disagree": 0, "too_close_to_tell": 1}}, "HSE06-D3(BJ) against r²SCAN+rVV10": {"on_each_member's_sign": {"agree": 4, "disagree": 0}, "on_each_pair's_order": {"agree": 6, "disagree": 0}, "mean_difference": -0.115, "mean_absolute_difference_as_percent_of_the_mean_size": 8.7, "mean_absolute_difference_in_changes_between_members_as_percent_of_their_mean_size": 11.4}, "rev-vdW-DF2 against r²SCAN+rVV10": {"on_each_member's_sign": {"agree": 4, "disagree": 0}, "on_each_pair's_order": {"agree": 5, "disagree": 0, "too_close_to_tell": 1}, "mean_difference": -0.197, "mean_absolute_difference_as_percent_of_the_mean_size": 14.9, "mean_absolute_difference_in_changes_between_members_as_percent_of_their_mean_size": 10.9}, "ωB97M-V against r²SCAN+rVV10": {"on_each_member's_sign": {"agree": 4, "disagree": 0}, "on_each_pair's_order": {"agree": 6, "disagree": 0}, "mean_difference": -0.0275, "mean_absolute_difference_as_percent_of_the_mean_size": 3.6, "mean_absolute_difference_in_changes_between_members_as_percent_of_their_mean_size": 5.4}, "RPBE against r²SCAN+rVV10": {"on_each_member's_sign": {"agree": 1, "disagree": 3}, "on_each_pair's_order": {"agree": 6, "disagree": 0}, "mean_difference": -1.37, "mean_absolute_difference_as_percent_of_the_mean_size": 103.4, "mean_absolute_difference_in_changes_between_members_as_percent_of_their_mean_size": 12.8}}}]}